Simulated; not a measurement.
{"formula": "LiScIn4S8", "space_group": "R3m", "property": "spin–orbit splittings at the band edges", "method": {"name": "r²SCAN with spin–orbit coupling", "program": "dft", "known_error": "In our tests on 11 semiconductors with no atom heavier than tellurium, r²SCAN's split-off energies were typically 5% under the measured ones (in Carrier and Wei, arXiv:cond-mat/0403409), while its gaps are usually too narrow, and its spin splittings have had only one test against measurement (Sakano et al., arXiv:1205.3005)."}, "notes": ["The bands, and so the gap, were made self-consistent with spin–orbit coupling, with no atom moved.", "The remaining notes are on the crystal's structure and ground state.", "The gap in r²SCAN is typically 20 to 30% too narrow, by our tests."], "structure": {"cell": {"a": 7.642, "c": 18.596}, "sites": [["Li", "3a", 0, 0, 0], ["Sc", "3a", 0, 0, 0.3671], ["In", "3a", 0, 0, 0.7525], ["In", "9b", 0.1587, 0.8413, 0.2116], ["S", "3a", 0, 0, 0.1318], ["S", "3a", 0, 0, 0.6167], ["S", "9b", 0.1537, 0.8463, 0.4604], ["S", "9b", 0.1738, 0.8262, 0.9588]], "relaxed_in": "r²SCAN", "starting_structure": "a calculated one from the Alexandria database"}, "values": {"r²SCAN_gap_without_the_coupling_eV": 1.4, "r²SCAN_gap_with_the_coupling_eV": 1.4, "valence_top_at": "Γ", "conduction_bottom_at": "Γ", "valence_spin_splitting_meV": 0, "valence_spin_splitting_coefficient_α_eV_Å": "under 0.05", "conduction_spin_splitting_meV": 0, "conduction_spin_splitting_coefficient_α_eV_Å": "under 0.05"}, "ground_state": {"method": "r²SCAN", "program": "dft", "energy_above_hull_meV_per_atom": 12, "magnetic_order": "none"}, "notes_on_the_results": {"notes": ["Without the coupling, neither edge is a threefold level that lies clear of the other bands, so no split-off energy is given.", "Spins at the valence edge: the band's two branches lie within 1 meV of each other. Near Γ they have no splitting that is linear in k, or one with a coefficient under 0.05 eV Å.", "Spins at the conduction edge: the band's two branches lie within 1 meV of each other. Near Γ they have no splitting that is linear in k, or one with a coefficient under 0.05 eV Å. The fit gives about 0.029, which is too small to be resolved here."]}, "run_times": {"this_property": ["r²SCAN+SOC single point with band energies (14 atoms, 3×3×3 k-mesh, with a search for the band edges over many further k-points): 29 s on 16 vCPUs (Intel Xeon)."]}}